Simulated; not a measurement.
{"formula": "AgZr6N4", "space_group": "Cmcm", "property": "plasma frequency and Fermi velocity", "method": {"name": "r²SCAN", "program": "The DFT code and BoltzTraP2 26.3.1", "known_error": "In our tests on 28 metals, its plasma frequencies missed the measured ones by 13% in the median and were mostly too high, most of all in the magnets Fe and FeSn, at 1.7 and 2.6 times the measured."}, "notes": ["BoltzTraP2 interpolated the bands from 840 irreducible k-points. The sums over the Fermi surface are at 300 K, without spin–orbit coupling. The plasma frequency is Drude's, unscreened. All electrons are taken to have one mean free path λ, which isn't calculated. Correlations that make electrons heavier are left out."], "values": {"plasma_frequency_eV": 2.84, "rms_fermi_velocity_1e5_m_per_s": 3.33, "resistivity_times_mean_free_path_1e-16_ohm_m2": 22.4, "lowest_plasma_frequency_eV": 2.55, "highest_plasma_frequency_eV": 3.11, "resistivity_times_mean_free_path_along_best_axis_1e-16_ohm_m2": 19.2, "resistivity_times_mean_free_path_along_worst_axis_1e-16_ohm_m2": 26.5}, "structure": {"cell": {"a": 3.322, "b": 11.137, "c": 17.348}, "sites": [["Ag", "4c", 0, 0.1571, 0.25], ["Zr", "4a", 0, 0, 0], ["Zr", "4c", 0, 0.8555, 0.25], ["Zr", "8f", 0, 0.2776, 0.0785], ["Zr", "8f", 0, 0.4651, 0.6466], ["N", "8f", 0, 0.0947, 0.6201], ["N", "8f", 0, 0.3608, 0.5387]], "relaxed_in": "r²SCAN", "starting_structure": "a calculated one from the Alexandria database"}, "ground_state": {"method": "r²SCAN", "program": "dft", "energy_above_hull_meV_per_atom": 37, "magnetic_order": "none"}, "notes_on_the_results": {"notes": ["The plasma frequency is 3.11 eV along a, 2.84 along b and 2.55 along c, with a root mean square of 2.84. On their own k-mesh, these sums have 0.41 states per eV and atom at the Fermi level.", "The resistivity times λ is 19.2 × 10⁻¹⁶ Ω m² along a, 22.6 along b and 26.5 along c, with a harmonic mean of 22.4."]}, "run_times": {"this_property": ["r²SCAN single point with band energies, 7 runs (22 atoms, 160 k-points): from 34 s (bands at 143 k-points) to 82 s (bands at 840 k-points) on 16 vCPUs, summing to 7.0 min.", "BoltzTraP2, band interpolation and Boltzmann transport, 4 runs (22 atoms, 10 bands): from 3 s (72 irreducible k-points) to 7 s (840 irreducible k-points) on 4 vCPUs (AMD EPYC), summing to 17 s.", "Together these used 1.9 vCPU-hours."]}}